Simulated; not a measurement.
{"formula": "MnRh5B2", "space_group": "Immm", "property": "relaxed structure and formation energy", "method": {"name": "r²SCAN", "program": "dft", "known_error": "On magnetic metals in our tests, it missed measured formation enthalpies by 0.08 eV per atom and volumes by 2% on average. Its competing phases and elements may have used any of our builds. Put on one zero, their energies agreed within 0.13 meV per atom in nine of ten, but about one magnetic run in fifty ended in another state."}, "notes": ["A learned potential took the relaxation's first steps, and DFT finished it. No distortion of lower symmetry was looked for, except any that an order of spins or orbitals brings, so the crystal may be unstable against one.", "The hull is built from a list of measured and predicted phases of these elements, in the same method. Most of those were relaxed by a learned potential and then loosely by DFT, which in a few left the potential's cell as it was.", "In our tests the cohesive energies of 22 transition metals missed by 0.4 eV per atom on average, and a compound carries its elements' errors in proportion.", "The states at the Fermi level are averaged over about 0.1 eV.", "A label such as Rh1 counts that element's sites, in the structure's order.", "Our list of phases has no other structure of this formula, so none was compared.", "r²SCAN can give a metal moments that are too large, or that the real one lacks, and can choose the wrong order."], "caution": "Some of these results are doubtful; see the notes after them.", "structure": {"cell": {"a": 2.843, "b": 5.54, "c": 12.459}, "sites": [["Mn", "2a", 0, 0, 0], ["Rh", "2d", 0.5, 0, 0.5], ["Rh", "8l", 0, 0.2473, 0.3462], ["B", "4j", 0.5, 0, 0.2842]], "relaxed_in": "r²SCAN", "before_relaxation": {"source": "a calculated one from the Alexandria database", "space_group": "Immm", "cell": {"a": 2.899, "b": 5.576, "c": 12.402}, "sites": [["Mn", "2a", 0, 0, 0], ["Rh", "2d", 0.5, 0, 0.5], ["Rh", "8l", 0, 0.2496, 0.3464], ["B", "4j", 0.5, 0, 0.2882]]}}, "values": {"formation_energy_eV_per_atom": -0.334, "energy_above_hull_meV_per_atom": 28, "cohesive_energy_eV_per_atom": 5.69, "band_gap_eV": 0.0, "states_at_fermi_level_per_eV_per_atom": 0.68, "unenhanced_sommerfeld_coefficient_mJ_per_K2_per_mol_of_atoms": 1.61, "density_g_per_cm3": 10.0, "volume_Å3_per_atom": 12.26, "magnetic_order": "antiferromagnetic", "kind_of_order_is_decided_in_this_method": true, "net_moment_μB_per_formula_unit": 0.0, "dimensions_of_bonding": 3, "is_polar": false, "nearest_neighbours_Å": {"Rh–B": 2.12, "Mn–Rh": 2.77}, "neighbours": {"Mn": "10 Rh at 2.77 Å and 2 Mn at 2.84 Å [cuboctahedron]", "Rh1": "2 B at 2.69 Å, 10 Rh (8 at 2.75 and 2 at 2.84 Å) and 2 Mn at 2.77 Å", "Rh2": "3 B (2 at 2.12 and 1 at 2.14 Å), 8 Rh at 2.74 to 2.84 Å and 2 Mn at 2.77 Å", "B": "7 Rh (4 at 2.12, 2 at 2.14 and 1 at 2.69 Å)"}, "lowest_mixture_of_other_formulas": [{"formula": "Rh2B", "space_group": "P2_1/m", "share_of_atoms": 0.525, "formation_energy_eV_per_atom": -0.316, "structure_is_from": "our own calculations"}, {"formula": "Mn3Rh5B2", "space_group": "P4/mbm", "share_of_atoms": 0.375, "formation_energy_eV_per_atom": -0.489, "structure_is_by_analogy": true}, {"formula": "MnRh7", "space_group": "Fm-3m", "share_of_atoms": 0.1, "formation_energy_eV_per_atom": -0.129, "structure_is_by_analogy": true}], "energy_above_that_mixture_meV_per_atom": 28}, "notes_on_the_results": {"notes": ["The formation energy is relative to antiferromagnetic δ-Mn (lower in r²SCAN than its usual form), fcc Rh and α-rhombohedral B.", "In its magnetic order, a distortion shifts atoms by up to 0.02 Å, which is averaged out in the structure that is given."]}, "run_times": {"relaxation_and_ground_state": ["The learned potential PET-OMat, first guess at the structure, which DFT may not use (8 atoms): 9 s on 4 vCPUs (AMD EPYC).", "r²SCAN single point, 5 runs (8 atoms, spin-polarised): from 10 s (96 k-points) to 23 s (512 k-points, light settings) on 4 vCPUs (AMD EPYC), summing to 90 s.", "r²SCAN single point, 13 runs (spin-polarised): from 8 s (8 atoms, 768 k-points, light settings) to 77 s (32 atoms, 160 k-points, light settings) on 16 vCPUs (AMD EPYC), summing to 7.2 min.", "r²SCAN relaxation, 7 runs (spin-polarised): from 14 s (8 atoms, 400 k-points, 6 steps) to 2.4 min (32 atoms, 240 k-points, 4 steps) on 16 vCPUs (AMD EPYC), summing to 5.7 min.", "r²SCAN single point with band energies (32 atoms, 240 k-points, bands at 183 k-points, spin-polarised): 2.2 min on 16 vCPUs (AMD EPYC).", "Together these used 4.1 vCPU-hours."]}}